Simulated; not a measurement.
{"formula": "MgSO4", "space_group": "Cmcm", "property": "phonon spectrum", "method": {"name": "harmonic phonons by finite displacements in r²SCAN", "program": "The DFT code for the forces and phonopy 4.13 for the interpolation, with our own scripts for the force constants and sums", "known_error": "In our tests of r²SCAN on insulators without moments, the highest optical frequency at Γ, without any longitudinal shift, was typically 1.3% from the measured one (91 crystals) and the entropy at 298 K 1.2% (62), with nine in ten within about 6 and 4%, but one soft polar mode was 30% too low."}, "notes": ["The force constants are from frozen waves at 12 distinct wavevectors, on a superlattice that is at least 16 Å across.", "The LO–TO splitting is from Born charges and ε∞ found by perturbation theory with r²SCAN.", "The optical frequencies at Γ are without the shift of the longitudinal modes.", "The sums over the modes are given whether or not the crystal survives to each temperature, and leave out anharmonicity and thermal expansion.", "An instability between the calculated wavevectors could be missed, as could a weak one to a uniform strain.", "The Debye temperature is that of a Debye spectrum with the same mean frequency, and can lie far from the usual one, which rests on the sound waves.", "The dispersion's lines are in the reciprocal axes of the conventional cell, and run from Γ up to the wave that doubles the primitive cell. A point with * is interpolated, which is least sure for the lowest branches, and can make a real mode imaginary. At ζ = 0 the longitudinal modes have their shift for that direction.", "Wavevectors q are in the reciprocal axes of the conventional cell. After ≡ comes the shortest equivalent one.", "The remaining notes are on the crystal's structure and ground state.", "The gap in r²SCAN is typically 20 to 30% too narrow, by our tests."], "structure": {"cell": {"a": 5.184, "b": 7.899, "c": 6.464}, "sites": [["Mg", "4a", 0, 0, 0], ["S", "4c", 0, 0.351, 0.25], ["O", "8f", 0, 0.2493, 0.0621], ["O", "8g", 0.2346, 0.4622, 0.25]], "relaxed_in": "r²SCAN", "starting_structure": "a measured one from the Crystallography Open Database"}, "values": {"has_imaginary_modes": false, "highest_frequency_cm-1": 1301, "optical_frequencies_at_gamma_cm-1": [154, 159, 177, 183, 194, 206, 228, 239, 249, 271, 281, 301, 341, 392, 422, 461, 480, 489, 495, 602, 607, 608, 610, 672, 686, 1000, 1001, 1012, 1036, 1147, 1160, 1205, 1276], "highest_longitudinal_frequency_at_gamma_cm-1": 1301, "frequencies_at_zone_boundary_cm-1": {"q = (1, 0, 0) ≡ (0, 1, 0)": [108, 112, 150, 161, 165, 173, 194, 200, 207, 235, 237, 255, 256, 282, 291, 355, 363, 372, 465, 465, 517, 518, 588, 613, 616, 620, 685, 689, 1006, 1017, 1023, 1049, 1208, 1214, 1232, 1261], "q = (0, 0, 1/2)": [108, 108, 114, 114, 127, 127, 167, 167, 240, 240, 252, 252, 286, 286, 321, 321, 431, 431, 476, 476, 485, 485, 606, 606, 607, 607, 695, 695, 1000, 1000, 1024, 1024, 1152, 1152, 1290, 1290], "q = (1/2, 1/2, 0)": [112, 135, 137, 155, 176, 188, 223, 231, 231, 235, 242, 257, 282, 284, 292, 317, 379, 408, 466, 483, 488, 502, 600, 607, 609, 627, 662, 699, 988, 993, 1070, 1092, 1160, 1217, 1236, 1237], "q = (1, 0, 1/2) ≡ (0, 1, 1/2)": [115, 115, 153, 153, 189, 189, 191, 191, 226, 226, 250, 250, 269, 269, 306, 306, 366, 366, 491, 491, 491, 491, 604, 604, 612, 612, 690, 690, 1010, 1010, 1035, 1035, 1207, 1207, 1250, 1250], "q = (1/2, 1/2, 1/2)": [128, 128, 143, 143, 206, 206, 230, 230, 239, 239, 255, 255, 267, 267, 296, 296, 383, 383, 470, 470, 499, 499, 606, 606, 608, 608, 687, 687, 990, 990, 1083, 1083, 1168, 1168, 1254, 1254]}, "dispersion_cm-1": {"(ζ, 0, 0)": {"ζ = 0": [0, 0, 0, 154, 168, 177, 183, 195, 206, 228, 239, 249, 281, 301, 341, 392, 413, 422, 461, 480, 489, 495, 607, 607, 608, 610, 672, 686, 1000, 1001, 1012, 1147, 1160, 1173, 1205, 1276], "ζ = 1/2": [132, 132, 134, 171, 176, 200, 206, 211, 223, 241, 254, 261, 278, 282, 313, 320, 372, 388, 455, 488, 491, 502, 602, 605, 611, 627, 679, 684, 986, 995, 1070, 1111, 1165, 1202, 1230, 1243], "ζ = 1": [108, 112, 150, 161, 165, 173, 194, 200, 207, 235, 237, 255, 256, 282, 291, 355, 363, 372, 465, 465, 517, 518, 588, 613, 616, 620, 685, 689, 1006, 1017, 1023, 1049, 1208, 1214, 1232, 1261]}, "(0, ζ, 0)": {"ζ = 0": [0, 0, 0, 154, 159, 177, 183, 195, 206, 228, 239, 249, 271, 281, 301, 380, 392, 445, 461, 480, 495, 518, 602, 608, 610, 627, 672, 686, 1001, 1011, 1012, 1036, 1147, 1205, 1265, 1276], "ζ = 1/2": [76, 82, 137, 156, 159, 184, 185, 188, 209, 209, 227, 252, 278, 283, 301, 368, 380, 399, 469, 475, 509, 509, 594, 613, 613, 624, 664, 701, 1007, 1012, 1017, 1043, 1172, 1209, 1254, 1269], "ζ = 1": [108, 112, 150, 161, 165, 173, 194, 200, 207, 235, 237, 255, 256, 282, 291, 355, 363, 372, 465, 465, 517, 518, 588, 613, 616, 620, 685, 689, 1006, 1017, 1023, 1049, 1208, 1214, 1232, 1261]}, "(0, 0, ζ)": {"ζ = 0": [0, 0, 0, 154, 159, 177, 191, 195, 206, 228, 239, 271, 281, 286, 301, 341, 422, 437, 461, 480, 489, 495, 602, 607, 608, 610, 686, 702, 1000, 1001, 1012, 1036, 1147, 1160, 1276, 1301], "ζ = 1/4*": [54, 62, 73, 148, 157, 159, 160, 188, 217, 227, 261, 268, 285, 286, 297, 337, 425, 435, 466, 482, 485, 492, 603, 605, 608, 611, 689, 701, 1000, 1000, 1015, 1033, 1148, 1158, 1282, 1297], "ζ = 1/2": [108, 108, 114, 114, 127, 127, 167, 167, 240, 240, 252, 252, 286, 286, 321, 321, 431, 431, 476, 476, 485, 485, 606, 606, 607, 607, 695, 695, 1000, 1000, 1024, 1024, 1152, 1152, 1290, 1290]}}, "density_of_states": {"bin_width_cm-1": 100, "percent_of_modes": [2, 17, 22, 9, 10, 3, 16, 0, 0, 4, 7, 5, 7]}, "mean_frequency_cm-1": 526, "mean_frequency_by_element_cm-1": {"Mg": 298, "S": 706, "O": 538}, "debye_temperature_of_the_mean_frequency_K": 1009, "widest_gap_cm-1": 284, "branch_groups": [{"branches": 18, "range_cm-1": [0, 445], "kinetic_energy_percent": {"O": 58, "Mg": 31, "S": 11}}, {"branches": 4, "range_cm-1": [455, 518], "kinetic_energy_percent": {"O": 92}}, {"branches": 4, "range_cm-1": [588, 628], "kinetic_energy_percent": {"O": 75, "S": 23}}, {"branches": 2, "range_cm-1": [662, 702], "kinetic_energy_percent": {"O": 77, "S": 19}}, {"branches": 8, "range_cm-1": [986, 1301], "kinetic_energy_percent": {"O": 67, "S": 33}}], "zero_point_energy_meV_per_atom": 97.8, "vibrational_free_energy_meV_per_atom": {"50 K": 98, "100 K": 97, "200 K": 91, "298 K": 79, "600 K": 11, "1000 K": -128}, "vibrational_entropy_J_per_K_mol_atoms": {"50 K": 0.5, "100 K": 2.9, "200 K": 9.0, "298 K": 14.5, "600 K": 27.6, "1000 K": 39.0}, "isochoric_heat_capacity_J_per_K_mol_atoms": {"50 K": 1.6, "100 K": 5.8, "200 K": 11.9, "298 K": 15.7, "600 K": 21.2, "1000 K": 23.4}, "isochoric_specific_heat_at_298_K_J_per_g_K": 0.782, "mean_on_site_force_constant_N_per_m": {"Mg": 148, "S": 1296, "O": 389}, "rms_displacement_along_one_axis_at_298_K_Å": {"Mg": 0.082, "S": 0.066, "O": 0.087}, "rms_displacement_along_one_axis_at_0_K_Å": {"Mg": 0.053, "S": 0.039, "O": 0.057}, "rms_displacement_by_axis_at_298_K_Å": {"Mg": {"a": 0.089, "b": 0.078, "c": 0.078}, "S": {"a": 0.06, "b": 0.064, "c": 0.073}, "O": {"a": 0.084, "b": 0.087, "c": 0.089}}}, "measured": ["Measured on MgSO4 (phase not stated): heat capacity 96.5 J/(mol K) (298 K).", "Measured on MgSO4 (phase not stated): heat capacity 23.06 cal/(mol K) (298 K).", "Measured on MgSO4 (phase not stated): heat capacity 96.2 J/(mol K), or 16.03 J/(K·mol of atoms) (298 K).", "Measured on MgSO4 (Pnma): highest zone-centre phonon 1256 cm⁻¹ (powder, Raman spectroscopy).", "Measured on MgSO4 (orthorhombic): standard entropy 91.6 J/(mol K), or 15.3 J/(K·mol of atoms) (298 K).", "Measured on MgSO4 (orthorhombic): standard entropy 15.3 J/(K·mol of atoms) (298 K).", "Measured on MgSO4 (orthorhombic): standard entropy 91.6 J/(mol K) (298 K)."], "ground_state": {"method": "r²SCAN", "program": "dft", "energy_above_hull_meV_per_atom": 0, "magnetic_order": "none"}, "notes_on_the_results": {"notes": ["The zone's boundary is listed only where a wave doubles the cell. The softest mode there has 49% of its kinetic energy on O, 34% on Mg and 16% on S, and moves the atoms mostly along a."]}, "run_times": {"this_property": ["r²SCAN single point, 15 runs (12 atoms, 128 k-points): 10 to 22 s each on 4 vCPUs (AMD EPYC), summing to 4.2 min.", "r²SCAN single point, 100 runs: from 6 s (24 atoms, 64 k-points) to 38 s (48 atoms, 32 k-points) on 16 vCPUs, summing to 28 min.", "r²SCAN DFPT permittivity and Born charges with their ground state (12 atoms, 72 k-points, further k-points of its own for the field's response): 6 s on 16 vCPUs (AMD EPYC).", "phonopy, phonon spectrum and thermal properties from given force constants (12 atoms): 3 s on 4 vCPUs (AMD EPYC).", "phonopy, phonon density of states from given force constants (12 atoms): 2 s on 4 vCPUs (AMD EPYC).", "phonopy, phonon dispersion from given force constants (12 atoms): 2 s on 4 vCPUs (AMD EPYC).", "Together these used 7.7 vCPU-hours."]}}